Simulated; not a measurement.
{"formula": "Ca6PN", "space_group": "C2/m", "property": "Bader charges", "method": {"name": "r²SCAN+rVV10, with Bader's analysis of the density", "program": "our DFT code", "known_error": "In our tests on over 100 crystals, our DFT code's and VASP's mean charges of an element differed by 0.01 e in the median, and by about 0.3 e at most, in perchlorates, where our DFT code's match a calculation with all the electrons."}, "notes": ["Sites are numbered by element in the order of the structure's list, and are given only where an element's atoms differ by 0.05 e or more.", "A Bader charge is not an oxidation state: in a salt it's usually smaller, and in an alloy it also counts how the atoms share the space.", "Our own script averages the atoms' charges, and gives any maximum of the density on a bond between two like atoms of a non-metal or metalloid to those atoms.", "Electrons between the atoms, as in an electride, count as an atom's unless the density has a maximum there."], "caution": "The crystal's structure or ground state is in some doubt; see the notes after the results.", "structure": {"cell": {"a": 6.662, "b": 11.791, "c": 6.555, "beta": 106.77}, "sites": [["Ca", "4i", 0.2594, 0, 0.7224], ["Ca", "8j", 0.2132, 0.3526, 0.7323], ["P", "2a", 0, 0, 0], ["N", "2d", 0, 0.5, 0.5]], "relaxed_in": "r²SCAN+rVV10", "starting_structure": "a calculated one from the Alexandria database"}, "values": {"mean_charges_e": {"Ca": 0.87, "P": -2.31, "N": -2.14}, "charges_of_unlike_sites_e": {"Ca1": 1.03, "Ca2": 0.8}, "mean_basin_volumes_Å3": {"Ca": 26.8, "P": 44.9, "N": 23.2}, "electrons_outside_the_atoms_per_formula_unit": 0.79}, "ground_state": {"method": "r²SCAN+rVV10", "program": "our DFT code", "energy_above_hull_meV_per_atom": 122, "magnetic_order": "ferromagnetic", "kind_of_order_is_decided_in_this_method": false}, "notes_on_the_results": {"notes": ["The density has maxima away from the nuclei, whose 0.79 electrons per formula unit belong to no atom.", "The basins leave out 7% of the cell, where the density is under 0.001 electrons per bohr³ or belongs to no atom.", "The remaining notes are on the crystal's structure and ground state.", "The magnetic order is undecided, since a rougher run with opposed spins, which are slight within the atomic spheres, ended near or below parallel spins and wasn't followed up. DFT often gives a metal weak moments that the real one lacks, so this one's may not be real."]}, "run_times": {"this_property": ["Our DFT code, r²SCAN+rVV10 single point with Bader charges (8 atoms, 420 k-points, spin-polarised): 53 s on 16 vCPUs (Intel Xeon)."]}}